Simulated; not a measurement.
{"formula": "ZnTi5N6", "space_group": "C2/m", "property": "electric field gradients and quadrupole couplings", "method": {"name": "r²SCAN", "program": "dft", "known_error": "In our tests on 74 crystals, 83 quadrupole couplings of various elements lay typically 10% from the measured ones, and within 25% four times in five, though small ones can be far off."}, "notes": ["The gradients are for atoms at rest. Vzz is the tensor's principal value of largest size. A coupling is the size of eQVzz/h, for the isotope's tabulated quadrupole moment Q (Stone, IAEA, INDC(NDS)-0833, 2021). A site's number counts its element's sites in the structure's order."], "caution": "Some of these results are doubtful; see the notes after them.", "structure": {"cell": {"a": 5.201, "b": 8.994, "c": 5.201, "beta": 109.66}, "sites": [["Zn", "2a", 0, 0, 0], ["Ti", "2d", 0, 0.5, 0.5], ["Ti", "4g", 0, 0.3344, 0], ["Ti", "4h", 0, 0.162, 0.5], ["N", "4i", 0.2531, 0, 0.7505], ["N", "8j", 0.2461, 0.3311, 0.744]], "relaxed_in": "r²SCAN", "starting_structure": "a calculated one from the Alexandria database"}, "values": {"sites": {"Zn": {"Vzz_1e21_V_per_m2": -0.19, "asymmetry": 0.69, "isotope": "67Zn", "quadrupole_coupling_size_MHz": 0.573, "highest_NQR_line_MHz": 0.16}, "Ti1": {"Vzz_1e21_V_per_m2": -1.33, "asymmetry": 0.44, "isotope": "49Ti", "quadrupole_coupling_size_MHz": 7.92, "highest_NQR_line_MHz": 1.66}, "Ti2": {"Vzz_1e21_V_per_m2": 0.7, "asymmetry": 0.4, "isotope": "49Ti", "quadrupole_coupling_size_MHz": 4.21, "highest_NQR_line_MHz": 0.887}, "Ti3": {"Vzz_1e21_V_per_m2": 1.31, "asymmetry": 0.2, "isotope": "49Ti", "quadrupole_coupling_size_MHz": 7.81, "highest_NQR_line_MHz": 1.67}, "N1": {"Vzz_1e21_V_per_m2": 1.0, "asymmetry": 0.11, "Vzz_axis": "along its bonds to Ti and Zn", "isotope": "14N", "quadrupole_coupling_size_MHz": 0.492, "highest_NQR_line_MHz": 0.382}, "N2": {"Vzz_1e21_V_per_m2": 0.51, "asymmetry": 0.27, "Vzz_axis": "along its bonds to Ti and Zn", "isotope": "14N", "quadrupole_coupling_size_MHz": 0.253, "highest_NQR_line_MHz": 0.206}}}, "ground_state": {"method": "r²SCAN", "program": "dft", "energy_above_hull_meV_per_atom": 56, "magnetic_order": "none"}, "notes_on_the_results": {"notes": ["By Löwdin's projections, N1's p orbital along the axis of Vzz holds 1.46 electrons, and the two across it 1.45 each on average; N2's p orbital along the axis of Vzz holds 1.48 electrons, and the two across it 1.45 each on average. These counts move charge from anions to cations, so they compare only between sites with like neighbours, and to about 0.03 electron. In our tests an imbalance of under 0.2 electron followed the gradient poorly.", "At Zn, Ti1, Ti2 and Ti3, a coarser mesh of k-points may change the gradient by up to a quarter, or by 0.04 × 10²¹ V/m² where it is small."]}, "run_times": {"this_property": ["r²SCAN single point with electric field gradients, 2 runs (12 atoms): 15 s (768 k-points) and 18 s (12×12×12 k-mesh) on 16 vCPUs (AMD EPYC).", "r²SCAN single point (12 atoms, 768 k-points): 10 s on 16 vCPUs (AMD EPYC).", "Together these used 11 vCPU-minutes."]}}